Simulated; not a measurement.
{"formula": "Ba3S2", "space_group": "R-3m", "property": "electric field gradients and quadrupole couplings", "method": {"name": "r²SCAN+rVV10", "program": "dft", "known_error": "In our tests on 74 crystals, 83 quadrupole couplings of various elements lay typically 10% from the measured ones, and within 25% four times in five, though small ones can be far off."}, "notes": ["The gradients are for atoms at rest. Vzz is the tensor's principal value of largest size. A coupling is the size of eQVzz/h, for the isotope's tabulated quadrupole moment Q (Stone, IAEA, INDC(NDS)-0833, 2021). A site's number counts its element's sites in the structure's order."], "caution": "Some of these results are doubtful; see the notes after them.", "values": {"sites": {"Ba1": {"Vzz_1e21_V_per_m2": -0.95, "asymmetry": 0.0, "isotope": "137Ba", "quadrupole_coupling_size_MHz": 5.44, "highest_NQR_line_MHz": 2.72}, "Ba2": {"Vzz_1e21_V_per_m2": -7.77, "asymmetry": 0.0, "isotope": "137Ba", "quadrupole_coupling_size_MHz": 44.3, "highest_NQR_line_MHz": 22.2}, "S": {"Vzz_1e21_V_per_m2": 0.26, "asymmetry": 0.0, "Vzz_axis": "along c", "isotope": "33S", "quadrupole_coupling_size_MHz": 0.435, "highest_NQR_line_MHz": 0.218}}}, "structure": {"cell": {"a": 4.478, "c": 34.459}, "sites": [["Ba", "3a", 0, 0, 0], ["Ba", "6c", 0, 0, 0.2275], ["S", "6c", 0, 0, 0.388]], "relaxed_in": "r²SCAN+rVV10", "starting_structure": "a calculated one from the Alexandria database"}, "ground_state": {"method": "r²SCAN+rVV10", "program": "dft", "energy_above_hull_meV_per_atom": 62, "magnetic_order": "none"}, "notes_on_the_results": {"notes": ["By Löwdin's projections, S's p orbital along the axis of Vzz holds 1.60 electrons, and the two across it 1.61 each on average. These counts move charge from anions to cations, so they compare only between sites with like neighbours, and to about 0.03 electron. In our tests an imbalance of under 0.2 electron followed the gradient poorly.", "At Ba1 and Ba2, a coarser mesh of k-points may change the gradient by up to a quarter, or by 0.04 × 10²¹ V/m² where it is small."]}, "run_times": {"this_property": ["r²SCAN+rVV10 single point with electric field gradients, 2 runs (5 atoms): 6 s (1,058 k-points) and 9 s (2,700 k-points) on 16 vCPUs (AMD EPYC).", "r²SCAN+rVV10 single point (5 atoms, 578 k-points): 19 s on 4 vCPUs (AMD EPYC).", "Together these used 5.3 vCPU-minutes."]}}